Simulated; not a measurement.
{"film": "amorphous SiO₂", "guest": "Pd", "charge": "0", "method": "Plane-wave PAW DFT in our DFT code, at Γ, in fixed periodic cells with one added atom of the guest. Many starts were proposed by a learned potential, and r²SCAN found every structure here, with a cutoff of 330 eV, coarse grids and a held total spin. Energies are single points at those structures, with a free spin and the program's search for lower electronic states, in r²SCAN, r²SCAN+rVV10 and PBEsol at 570 eV, and in HSE06 and DD-PBE0 at 510 eV. (The cutoffs are smooth, and the program's warnings quote their upper ends, 10% higher.) Another method may prefer another site, spin or path than r²SCAN's. DD-PBE0 is PBE0 with 1/ε∞ of exact exchange, here 0.47. A full shell with a wide gap was tested for a magnetic state only in r²SCAN. There is no spin–orbit coupling, and no thermal or zero-point term. A cell's highest filled and lowest empty Kohn–Sham levels are given where they lie at the guest, shifted for its images, which can put them outside the gap.", "cells": "The film is modelled by 6 periodic cells, with no surface, which were chosen from 12 for a low energy, a wide gap and few dangling bonds. First the learned potential PET-MAD-S 1.6 quenched them from the melt at a median rate of about 80 K/ps, with springs to keep hot anions from pairing. r²SCAN, in an earlier build of our DFT code, then aged each by keeping whichever of over 100 local disturbances lowered it, and r²SCAN+rVV10 relaxed it to zero stress. This record uses 4 of them.", "check_against_measurements": "This film and charge haven't been checked. In the method's main check, which it missed, singly charged ions' barriers in SiO₂ and As₂Se₃ were about a quarter too low. Six looser comparisons were from 56% too low to 31% too high, and four disputed or doubtful measurements were missed by factors of 2 to 9.", "known_errors": "Cells' barriers scatter by a median 21% of their mean. A missed chain leaves a barrier too high, and a missed site too low. Searched twice as hard from another seed, 11 barriers under 2.8 eV moved by a mean of 7% (37% at worst). Higher ones are usually too high: 11 moved by a mean of 12% (39% at worst), mostly downwards. The RPA, at r²SCAN's structures, differed from 113 full shells' barriers by a mean of 4%, and VASP's r²SCAN from 14 barriers by 1%. In cells four times as large, 9 barriers at charge +1 moved by a mean of 1.4%, and 3 other saddles weren't found again. Real films have rarer and deeper traps, and other defects, than a few small cells do.", "film_alone": {"atoms_in_a_cell": {"O": 72, "Si": 36}, "density_g_per_cm3": 2.24, "r²SCAN_permittivity_at_Γ_as_a_median_of_three_cells": {"static": 3.82, "optical": 2.14}, "gap_at_Γ_eV": {"r²SCAN": 6.39, "r²SCAN+rVV10": 6.27, "PBEsol": 5.66, "HSE06": 7.5, "DD-PBE0": 10.58}}, "definitions": "A cell's barrier is the highest top on the lowest chain of hops found that takes the guest from its lowest site to a site at least 10 Å away, and counts from the lowest site. The search, in r²SCAN, pulled the guest from the low sites in many directions, ran elastic bands between some of them, converged the saddles that mattered, and relaxed to both sides of each. The other methods were run only at the first site and r²SCAN's one or two highest tops, so they can miss their own highest. It's that atom's own barrier, with no field and no other defect. The charge is the whole cell's, and the barrier has no correction for its images. The film's strain energy is that of its atoms as they stand, with the guest taken away, over the untouched film. Its lasting change compares the last site with the first, each emptied and relaxed. Two of the film's atoms count as bonded up to 0.33 Å over their covalent radii's sum, unless both are Si, Ge, B or P and they share two or more N, O or C neighbours. A bond is listed as broken or made only if their distance also changes by over 0.5 Å, and a metal's contacts with metals, Si or Ge aren't listed.", "this_charge's_mean_energy_over_the_stablest_at_mid-gap_eV": {"r²SCAN": 0.0, "HSE06": 0.28}, "mean_barrier_eV": {"r²SCAN": 0.55, "r²SCAN+rVV10": 0.57, "PBEsol": 0.77, "HSE06": 0.49, "DD-PBE0": 0.39}, "methods_spread_percent_of_r²SCAN's": 69, "methods_agree_on_the_cells'_order": true, "rates": {"about": "log₁₀ of the rate a second of such a move, from each method's mean barrier, with an assumed prefactor of 10¹³ a second, no field, and the film and the charge unchanged. An error of 0.2 eV is 1.5 powers of ten at 400 °C.", "100 °C": {"r²SCAN": 5.6, "r²SCAN+rVV10": 5.3, "PBEsol": 2.6, "HSE06": 6.4, "DD-PBE0": 7.7, "r²SCAN's_slowest_and_fastest_cells": [4.8, 6.6]}, "400 °C": {"r²SCAN": 8.9, "r²SCAN+rVV10": 8.7, "PBEsol": 7.2, "HSE06": 9.3, "DD-PBE0": 10.1, "r²SCAN's_slowest_and_fastest_cells": [8.4, 9.5]}}, "by_cell": {"cell 1": {"search": "220 pulls and 17 bands met 63 sites and 21 converged saddles, in 4,885 force calls, of which the last 3,642 gained little or nothing.", "barrier_eV": {"r²SCAN": 0.47, "r²SCAN+rVV10": 0.48, "PBEsol": 0.72, "HSE06": 0.32, "DD-PBE0": 0.09}, "r²SCAN": {"lowest_site": {"film's_bonds_changed": "none", "neighbours_Å": "O 2.05, O 2.17, Si 2.31", "guest's_Bader_charge_e": -0.01, "cell's_moment_μB": 0, "highest_filled_level": {"over_the_film's_valence_edge_eV": 2.61, "share_on_the_guest": 0.82}, "lowest_empty_level": {"over_the_film's_valence_edge_eV": 5.9, "share_on_the_guest": 0.32}, "film's_strain_energy_eV": 1.55, "atoms_within_3.6_Å_of_the_guest_xyz": "O -0.95 0.35 1.78; O 0.80 0.35 -1.99; Si 0.23 1.70 1.54; O -1.41 1.75 -1.91; Si 0.12 1.81 -2.39; O 1.57 2.41 0.88; O -2.32 -0.79 -2.07; Si -1.20 -0.73 2.98; O 2.57 -1.50 -1.45; O -0.85 2.90 1.38; Si 1.98 -0.59 -2.64; Si -2.71 0.78 -1.93; O 1.02 2.93 -1.67; O 0.73 1.61 3.08"}, "highest_top": {"distance_from_the_lowest_site_Å": 7.6, "film's_bonds_changed_since_then": "none", "neighbours_Å": "O 2.50, Si 2.62", "guest's_Bader_charge_e": 0.07, "cell's_moment_μB": 0, "highest_filled_level": {"over_the_film's_valence_edge_eV": 4.06, "share_on_the_guest": 0.9}, "film's_strain_energy_eV": 0.22, "atoms_within_3.6_Å_of_the_guest_xyz": "O 1.77 1.23 -1.28; Si 0.88 0.47 -2.43; O -0.66 -2.56 0.64; O 0.39 1.24 2.39; O 0.66 -1.15 -2.52; O -0.52 1.24 -2.54; O 1.62 -1.87 1.55; Si 1.73 2.69 -0.57; Si 0.87 -3.09 0.82; O 0.23 3.30 -0.47; Si 1.97 1.71 2.27; O -2.80 -1.93 -0.82; O 2.30 2.52 0.94"}, "hops": [{"top_eV": 0.39, "neighbours_at_the_top_Å": "O 2.38, O 2.64, Si 2.70, Si 2.77", "next_site_eV": 0.1, "neighbours_there_Å": "O 2.19, O 2.25", "guest_moves_Å": 5.3, "film's_largest_move_Å": 0.6, "lesser_sites_passed": 4}, {"top_eV": 0.29, "neighbours_at_the_top_Å": "O 2.19, O 2.50", "next_site_eV": 0.19, "neighbours_there_Å": "O 2.19, O 2.19", "guest_moves_Å": 1.4, "film's_largest_move_Å": 0.3}, {"top_eV": 0.4, "neighbours_at_the_top_Å": "O 2.37, Si 2.48, O 2.48, O 2.58", "next_site_eV": 0.29, "neighbours_there_Å": "O 2.18, O 2.28", "guest_moves_Å": 1.5, "film's_largest_move_Å": 0.3}, {"top_eV": 0.47, "neighbours_at_the_top_Å": "O 2.50, Si 2.62", "next_site_eV": 0.18, "neighbours_there_Å": "O 2.15, Si 2.27, O 2.46, O 2.63", "guest_moves_Å": 1.7, "film's_largest_move_Å": 1.0, "lesser_sites_passed": 1}, {"top_eV": 0.28, "neighbours_at_the_top_Å": "O 2.09, Si 2.28, O 2.39", "next_site_eV": 0.05, "neighbours_there_Å": "O 2.17, O 2.31, Si 2.45", "guest_moves_Å": 2.6, "film's_largest_move_Å": 0.8, "lesser_sites_passed": 2}, {"top_eV": 0.37, "top_is": "a site with next to no barrier beside it", "neighbours_at_the_top_Å": "O 2.23, O 2.25", "next_site_eV": 0.37, "neighbours_there_Å": "O 2.23, O 2.25", "guest_moves_Å": 1.8, "film's_largest_move_Å": 0.5}], "film's_bonds_changed_at_the_end": "none", "lasting_change_in_the_film_eV": 0.0}}, "cell 2": {"search": "209 pulls and 25 bands met 50 sites and 13 converged saddles, in 4,797 force calls, of which the last 3,688 gained little or nothing.", "barrier_eV": {"r²SCAN": 0.61, "r²SCAN+rVV10": 0.65, "PBEsol": 0.82, "HSE06": 0.54, "DD-PBE0": 0.53}, "r²SCAN": {"lowest_site": {"film's_bonds_changed": "none", "neighbours_Å": "O 2.18, O 2.23, Si 2.39", "guest's_Bader_charge_e": 0.05, "cell's_moment_μB": 0, "highest_filled_level": {"over_the_film's_valence_edge_eV": 3.25, "share_on_the_guest": 0.85}, "film's_strain_energy_eV": 0.71, "atoms_within_3.6_Å_of_the_guest_xyz": "O -1.53 -1.54 0.09; O 1.11 1.65 1.01; Si -0.81 -1.55 1.63; O -0.96 -0.29 2.72; O 1.35 0.79 -2.61; O 0.55 -2.42 1.75; Si 0.03 2.89 1.15; O 1.08 -2.72 -1.44; O -0.38 -1.20 -3.01; O -0.64 3.18 -0.30; Si 2.27 1.28 2.11; O 2.33 -0.29 2.46; O -0.99 2.40 2.30; O 3.29 -0.26 -1.18"}, "highest_top": {"distance_from_the_lowest_site_Å": 3.5, "film's_bonds_changed_since_then": "none", "neighbours_Å": "O 2.31, O 2.42, Si 2.53, Si 2.79", "guest's_Bader_charge_e": 0.05, "cell's_moment_μB": 0, "highest_filled_level": {"over_the_film's_valence_edge_eV": 3.77, "share_on_the_guest": 0.87}, "film's_strain_energy_eV": 0.39, "atoms_within_3.6_Å_of_the_guest_xyz": "O 0.87 -2.08 -0.51; O -1.37 0.54 1.93; Si -1.60 1.77 0.84; O -0.24 2.62 0.46; O -2.33 1.35 -0.57; Si 1.38 2.40 0.32; O 2.17 1.58 -0.85; O 2.99 -0.56 0.25; O -1.09 -1.90 -2.32; Si 2.47 -2.01 -0.23; O 1.90 1.91 1.79; Si -0.04 -2.87 -1.61; O 0.47 -1.06 3.14; Si -0.60 0.18 3.32"}, "hops": [{"top_eV": 0.38, "neighbours_at_the_top_Å": "O 2.30", "next_site_eV": 0.3, "neighbours_there_Å": "O 2.34, O 2.49", "guest_moves_Å": 1.6, "film's_largest_move_Å": 0.2}, {"top_eV": 0.59, "neighbours_at_the_top_Å": "O 2.29, O 2.34", "next_site_eV": 0.34, "neighbours_there_Å": "O 2.10, O 2.12", "guest_moves_Å": 2.1, "film's_largest_move_Å": 0.2}, {"top_eV": 0.61, "neighbours_at_the_top_Å": "O 2.31, O 2.42, Si 2.53, Si 2.79", "next_site_eV": 0.23, "neighbours_there_Å": "O 2.22, Si 2.32, O 2.40", "guest_moves_Å": 2.6, "film's_largest_move_Å": 0.5}, {"top_eV": 0.37, "neighbours_at_the_top_Å": "O 2.16, Si 2.34, O 2.46", "next_site_eV": 0.25, "neighbours_there_Å": "O 2.06, O 2.18", "guest_moves_Å": 1.8, "film's_largest_move_Å": 0.4}, {"top_eV": 0.6, "neighbours_at_the_top_Å": "O 2.51", "next_site_eV": 0.48, "neighbours_there_Å": "O 2.25, O 2.47", "guest_moves_Å": 4.3, "film's_largest_move_Å": 0.3, "lesser_sites_passed": 2}], "film's_bonds_changed_at_the_end": "none", "lasting_change_in_the_film_eV": 0.0}}, "cell 3": {"search": "269 pulls and 10 bands met 68 sites and 32 converged saddles, in 6,825 force calls, of which the last 3,860 gained little or nothing.", "barrier_eV": {"r²SCAN": 0.56, "r²SCAN+rVV10": 0.59, "PBEsol": 0.8, "HSE06": 0.57, "DD-PBE0": 0.5}, "r²SCAN": {"lowest_site": {"film's_bonds_changed": "none", "neighbours_Å": "O 2.09, O 2.25, Si 2.33", "guest's_Bader_charge_e": 0.03, "cell's_moment_μB": 0, "highest_filled_level": {"over_the_film's_valence_edge_eV": 2.91, "share_on_the_guest": 0.84}, "film's_strain_energy_eV": 1.24, "atoms_within_3.6_Å_of_the_guest_xyz": "O -1.94 -0.63 -0.46; O 1.85 0.79 1.01; Si -1.95 -0.22 1.25; O -1.19 0.46 2.57; O 0.73 2.95 0.11; O -0.75 1.17 -2.80; Si 2.06 2.39 0.80; Si 2.39 -0.19 2.23; O 2.42 -1.65 1.56; O -2.33 -1.73 1.82; O 0.05 -2.74 2.08; O -3.27 0.74 1.16; Si -3.05 -1.06 -1.56"}, "highest_top": {"distance_from_the_lowest_site_Å": 7.6, "film's_bonds_changed_since_then": "none", "neighbours_Å": "O 2.25", "guest's_Bader_charge_e": 0.06, "cell's_moment_μB": 0, "highest_filled_level": {"over_the_film's_valence_edge_eV": 4.05, "share_on_the_guest": 0.93}, "lowest_empty_level": {"over_the_film's_valence_edge_eV": 5.64, "share_on_the_guest": 0.46}, "film's_strain_energy_eV": 0.09, "atoms_within_3.6_Å_of_the_guest_xyz": "O -1.78 1.33 -0.34; Si -2.38 1.03 1.19; O -1.39 1.82 2.19; O -2.76 -0.49 1.64; O 2.94 -1.48 -0.32; O 2.41 -0.07 -2.35"}, "hops": [{"top_eV": 0.45, "neighbours_at_the_top_Å": "O 2.28, O 2.56, O 2.60", "next_site_eV": 0.12, "neighbours_there_Å": "O 2.19, O 2.21", "guest_moves_Å": 4.5, "film's_largest_move_Å": 0.4, "lesser_sites_passed": 3}, {"top_eV": 0.4, "top_is": "a site with next to no barrier beside it", "neighbours_at_the_top_Å": "O 2.29, O 2.64", "next_site_eV": 0.28, "neighbours_there_Å": "O 2.23, O 2.24", "guest_moves_Å": 2.0, "film's_largest_move_Å": 0.2, "lesser_sites_passed": 1}, {"top_eV": 0.45, "top_is": "the highest point of a pull or a band, as no saddle converged", "neighbours_at_the_top_Å": "O 2.45, O 2.55, Si 3.06", "next_site_eV": 0.2, "neighbours_there_Å": "O 2.11, O 2.22, Si 2.44", "guest_moves_Å": 4.1, "film's_largest_move_Å": 0.4, "lesser_sites_passed": 1}, {"top_eV": 0.56, "neighbours_at_the_top_Å": "O 2.31, O 2.40, O 2.63, Si 2.73", "next_site_eV": 0.23, "neighbours_there_Å": "O 2.17, O 2.29, Si 2.50", "guest_moves_Å": 4.5, "film's_largest_move_Å": 0.5, "lesser_sites_passed": 2}, {"top_eV": 0.43, "neighbours_at_the_top_Å": "O 2.19, Si 2.31", "next_site_eV": 0.09, "neighbours_there_Å": "O 2.12, O 2.16", "guest_moves_Å": 4.7, "film's_largest_move_Å": 0.3, "lesser_sites_passed": 2}, {"top_eV": 0.56, "neighbours_at_the_top_Å": "O 2.25", "next_site_eV": 0.36, "neighbours_there_Å": "O 2.05, O 2.12, Si 2.31, O 2.62", "guest_moves_Å": 5.3, "film's_largest_move_Å": 0.5, "lesser_sites_passed": 4}], "film's_bonds_changed_at_the_end": "none", "lasting_change_in_the_film_eV": 0.0}}, "cell 4": {"search": "255 pulls and 16 bands met 64 sites and 28 converged saddles, in 6,367 force calls, of which the last 3,755 gained little or nothing.", "barrier_eV": {"r²SCAN": 0.56, "r²SCAN+rVV10": 0.58, "PBEsol": 0.75, "HSE06": 0.55, "DD-PBE0": 0.43}, "r²SCAN": {"lowest_site": {"film's_bonds_changed": "none", "neighbours_Å": "O 2.19, Si 2.24, O 2.29", "guest's_Bader_charge_e": -0.0, "cell's_moment_μB": 0, "highest_filled_level": {"over_the_film's_valence_edge_eV": 2.59, "share_on_the_guest": 0.86}, "lowest_empty_level": {"over_the_film's_valence_edge_eV": 5.5, "share_on_the_guest": 0.4}, "film's_strain_energy_eV": 1.57, "atoms_within_3.6_Å_of_the_guest_xyz": "O -1.43 -1.35 0.96; Si -1.63 -1.30 -0.81; O 0.70 0.84 -2.01; O 2.10 -1.72 0.32; O -1.37 -0.72 -2.40; O 1.18 2.79 -0.42; Si 0.54 2.46 -1.86; Si -0.20 0.05 -3.16; O -1.26 -2.87 -1.04; O -1.06 2.75 -1.83; O -3.23 -1.08 -0.83"}, "highest_top": {"distance_from_the_lowest_site_Å": 8.0, "film's_bonds_changed_since_then": "none", "neighbours_Å": "O 2.26", "guest's_Bader_charge_e": 0.07, "cell's_moment_μB": 0, "highest_filled_level": {"over_the_film's_valence_edge_eV": 4.11, "share_on_the_guest": 0.91}, "film's_strain_energy_eV": 0.12, "atoms_within_3.6_Å_of_the_guest_xyz": "O 1.93 0.87 -0.79; O 0.31 -0.14 2.76; Si 2.08 -0.26 -1.98; O 0.84 -1.02 -2.72; Si 2.54 1.91 0.33; O 2.22 1.41 1.84; O -3.21 0.04 0.17; O 1.29 -2.42 1.82; O -2.33 2.42 -0.35; O -2.30 -1.86 1.77; Si 1.25 1.14 3.11; Si 0.62 -1.70 3.11"}, "hops": [{"top_eV": 0.24, "neighbours_at_the_top_Å": "O 2.15, Si 2.29, O 2.35", "next_site_eV": 0.08, "neighbours_there_Å": "O 2.08, O 2.15, Si 2.30", "guest_moves_Å": 1.6, "film's_largest_move_Å": 1.0}, {"top_eV": 0.5, "neighbours_at_the_top_Å": "Si 2.41, O 2.44, O 2.48, O 2.56, O 2.63", "next_site_eV": 0.32, "neighbours_there_Å": "O 2.14, O 2.23", "guest_moves_Å": 2.1, "film's_largest_move_Å": 0.5, "lesser_sites_passed": 1}, {"top_eV": 0.54, "neighbours_at_the_top_Å": "O 2.31, O 2.32", "next_site_eV": 0.3, "neighbours_there_Å": "O 2.25, O 2.30", "guest_moves_Å": 3.4, "film's_largest_move_Å": 0.3, "lesser_sites_passed": 2}, {"top_eV": 0.42, "neighbours_at_the_top_Å": "O 2.36, Si 2.62, O 2.62, O 2.63", "next_site_eV": 0.25, "neighbours_there_Å": "O 2.21, O 2.27", "guest_moves_Å": 4.3, "film's_largest_move_Å": 0.2, "lesser_sites_passed": 3}, {"top_eV": 0.56, "neighbours_at_the_top_Å": "O 2.26", "next_site_eV": 0.1, "neighbours_there_Å": "O 2.29, Si 2.40, O 2.41", "guest_moves_Å": 3.1, "film's_largest_move_Å": 0.2, "lesser_sites_passed": 1}, {"top_eV": 0.45, "neighbours_at_the_top_Å": "O 2.25, O 2.26, Si 2.49", "next_site_eV": 0.44, "neighbours_there_Å": "O 2.19, O 2.22, Si 2.44", "guest_moves_Å": 1.2, "film's_largest_move_Å": 0.4}], "film's_bonds_changed_at_the_end": "none", "lasting_change_in_the_film_eV": 0.0}}}, "run_times": ["further relaxations at one charge, in r²SCAN at the searches' cutoff, in our DFT code, 4 runs (109 atoms): 66 to 79 s each on one H100.", "a stretch of the search for hops, in r²SCAN at the searches' cutoff, in our DFT code, 4 runs (109 atoms): 612 to 770 s each on one H100.", "single points in r²SCAN, with the search for lower states, in our DFT code, 12 runs (108 to 109 atoms): 121 to 758 s each on 8 vCPUs (AMD EPYC 9755).", "single points in r²SCAN, then r²SCAN+rVV10, then PBEsol, with the search for lower states, in our DFT code, 12 runs (109 atoms): 150 to 278 s each on 8 vCPUs (AMD EPYC 9755).", "single points in HSE06, then DD-PBE0, with the search for lower states, in our DFT code, 11 runs (109 atoms): 749 to 1,458 s each on 16 vCPUs (AMD EPYC 9755, Intel Xeon 6975P-C, Intel Xeon Platinum 8259CL, Intel Xeon Platinum 8488C).", "relaxations of the film with the guest taken out, in r²SCAN at the searches' cutoff, in our DFT code, 4 runs (108 atoms): 98 to 142 s each on 4 vCPUs (AMD EPYC 9755).", "single points in HSE06, then DD-PBE0, with the search for lower states, in our DFT code (109 atoms): 30 s on one H100."]}